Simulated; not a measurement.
{"formula": "Tl6SeI4", "space_group": "P4/mnc", "property": "a U for most anions' p and metals' d shells, and the gap", "method": {"name": "ACBN0, starting from the crystal as relaxed in r²SCAN+rVV10", "program": "Octopus 16.4; Quantum ESPRESSO 7.5", "run_in": "PBEsol+U by ACBN0", "as_run": ["Octopus calculated a U, less its J, for each shell below, from its own orbitals and occupations by ACBN0, self-consistently in PBEsol, without spin or spin–orbit coupling and with no atom moved."], "by_quantity": ["band gap: PBEsol with ACBN0's U's"], "in_general": "ACBN0 gives most anions' p shells and most metals' filled or filling d shells a U, from their Hartree–Fock energy, self-consistently in PBEsol without spin–orbit coupling. Its orbitals aren't orthogonalised, which can change gaps by 1 eV. A magnet starts from its ground state's order, and its orbitals' states aren't searched. On 67 crystals, four magnetic, our tests missed measured gaps by 0.5 eV on average, and by up to 2.4. Octopus calculates the U's and the bands, and Quantum ESPRESSO checks the gap with the same U's. Our own scripts read the gaps from them."}, "notes": ["Octopus calculated a U, less its J, for each shell below, from its own orbitals and occupations by ACBN0, self-consistently in PBEsol, without spin or spin–orbit coupling and with no atom moved.", "The band edges were sought on the k-mesh, and at the ground state's own edges and nearest valleys."], "structure": {"cell": {"a": 9.126, "c": 9.696}, "sites": [["Tl", "4e", 0, 0, 0.3064], ["Tl", "8h", 0.1106, 0.3181, 0], ["Se", "2a", 0, 0, 0], ["I", "8g", 0.1632, 0.6632, 0.25]], "relaxed_in": "r²SCAN+rVV10", "starting_structure": "a measured one from the Crystallography Open Database"}, "values": {"band_gap_by_ACBN0_in_eV": 1.54, "mean_U_of_the_most_electronegative_anion's_p_shell_by_ACBN0_in_eV": 2.7}, "notes_on_the_results": {"notes": ["Hubbard U: Tl1 5d 13.92, Tl2 5d 13.91, I 5p 2.69 and Se 4p 0.69 eV. No other shell gets one. A state counts towards a U by its share on that shell, so the U is smaller, often by half, where the shell's band mixes with another.", "Band gap: those U's give 1.54 eV (Quantum ESPRESSO, which checks it, gives 1.54 eV). It is direct. In plain PBEsol, on the same structure, the gap is 1.31 eV."]}, "run_times": {"this_calculation": ["Octopus, PBEsol ACBN0 self-consistent DFT+U ground state with a second run without U (22 atoms, 2×2×2 k-mesh, 54×54×58 real-space grid): 2.6 h on 32 vCPUs (Intel Xeon)."]}}